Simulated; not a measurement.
{"formula": "CuNiTe2", "space_group": "P-4m2", "property": "one free layer's structure and bands, and the energy to peel it off the crystal", "method": {"name": "r²SCAN+rVV10", "program": "dft", "known_error": "In our tests its exfoliation energies lay within the wide scatter of measurements for three crystals and 35% under the one measurement for a fourth, and of gapless layers only graphene has been compared, whose work function it put 0.3 eV too low."}, "notes": ["Energies are for each Å² that the layer has in the crystal.", "The layer's values leave out spin–orbit coupling.", "The shortest contact between the crystal's layers is Te–Te.", "The layer was relaxed with about 14 Å of vacuum between its images, keeping its symmetry, and wasn't tested for distortions or unstable vibrations. Its cell is converged to about 0.3% by its stress, with any steps made between relaxations in fixed cells.", "The space group and the ground state are the bulk crystal's, as are the sizes of the errors in the later notes, though their warnings about the method hold for the layer too."], "values": {"exfoliation_energy_meV_per_Å2": 30.3, "exfoliation_energy_meV_per_atom": 108, "layer_band_gap_eV": 0.0, "layer_states_at_fermi_level_per_eV_per_atom": 0.78, "layer_work_function_eV": 4.92, "layer_magnetic_order": "none", "layer_thickness_between_outermost_nuclei_Å": 3.57, "layer_strain_when_freed_percent": -3.5, "layer_spacing_in_the_crystal_Å": 6.04, "shortest_contact_between_layers_Å": 3.75}, "structure": {"free_layer": {"layer_group_in_its_standard_setting": "p-4m2", "cell": {"a": 3.641, "b": 3.641, "gamma": 90.0}, "columns": ["element", "x", "y", "height_Å"], "atoms": [["Cu", 0.0, 0.0, 0.0], ["Ni", 0.5, 0.5, 0.0], ["Te", 0.5, 0.0, -1.785], ["Te", 0.0, 0.5, 1.785]], "relaxed_in": "r²SCAN+rVV10"}, "bulk_crystal": {"cell": {"a": 3.773, "c": 6.035}, "sites": [["Cu", "1a", 0, 0, 0], ["Ni", "1b", 0.5, 0.5, 0], ["Te", "2g", 0, 0.5, 0.2818]], "relaxed_in": "r²SCAN+rVV10", "starting_structure": "a calculated one from the Alexandria database"}}, "ground_state": {"method": "r²SCAN+rVV10", "program": "dft", "energy_above_hull_meV_per_atom": 96, "magnetic_order": "none"}, "run_times": {"this_property": ["r²SCAN+rVV10 single point, 4 runs (4 atoms): from 14 s (225 k-points, cell with vacuum) to 33 s (225 k-points, spin-polarised, cell with vacuum) on 4 vCPUs (AMD EPYC), summing to 83 s.", "r²SCAN+rVV10 single point (4 atoms, 2,475 k-points): 19 s on 16 vCPUs (AMD EPYC).", "r²SCAN+rVV10 relaxation in a fixed cell, 4 runs (4 atoms, 225 k-points, cell with vacuum, 4 steps): 16 to 18 s each on 4 vCPUs (AMD EPYC), summing to 67 s.", "r²SCAN+rVV10 single point with band energies (4 atoms, 225 k-points, bands at 124 k-points, cell with vacuum): 25 s on 4 vCPUs (AMD EPYC).", "Together these used 17 vCPU-minutes."]}}